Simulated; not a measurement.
{"formula": "Bi2Se3", "space_group": "P2_1/m", "property": "relaxed structure and formation energy", "method": {"name": "r²SCAN+rVV10", "program": "dft", "known_error": "On compounds with a large volume per atom in our tests, it missed measured formation enthalpies by 0.06 eV per atom and volumes by 1.7% on average. Its competing phases and elements may have used one too. Put on one zero, their energies agreed within 0.13 meV per atom in nine of ten, but about one magnetic run in fifty ended in another state."}, "notes": ["A learned potential took the relaxation's first steps, and DFT finished it. No distortion of lower symmetry was looked for, except any that an order of spins or orbitals brings, so the crystal may be unstable against one.", "The values with spin–orbit coupling rest on a further run, with no atom moved. All the others leave it out. In our tests on four compounds of Pb, formation energies lay 0.12 eV per atom below measured enthalpies on average without the coupling, and 0.03 below with it.", "The hull is built from a list of measured and predicted phases of these elements, in the same method. Most of those were relaxed by a learned potential and then loosely by DFT, which in a few left the potential's cell as it was.", "Without spin–orbit coupling, which lowers free atoms of Tl, Pb, Bi and Po, the cohesive energy is too high.", "A label such as Bi1 counts that element's sites, in the structure's order.", "The formation energy is relative to rhombohedral Bi and trigonal Se.", "Without spin–orbit coupling, the gap in r²SCAN+rVV10 of a compound of Pb, Bi or Po can be far wider than the real one, as it is in PbTe and Bi₂Te₃.", "With spin–orbit coupling a gap in r²SCAN+rVV10 is usually too narrow, so it needn't be nearer the real one than the gap without."], "values": {"formation_energy_eV_per_atom": -0.426, "energy_above_hull_meV_per_atom": 13, "cohesive_energy_eV_per_atom": 3.07, "band_gap_eV": 1.12, "gap_is_direct": false, "least_direct_gap_eV": 1.23, "density_g_per_cm3": 7.12, "volume_Å3_per_atom": 30.57, "magnetic_order": "none", "formation_energy_with_spin_orbit_eV_per_atom": -0.319, "band_gap_with_spin_orbit_eV": 0.53, "least_direct_gap_with_spin_orbit_eV": 0.63, "dimensions_of_bonding": 3, "is_polar": false, "nearest_neighbours_Å": {"Bi–Se": 2.85}, "neighbours": {"Bi1": "6 Se (3 at 2.85, 2 at 3.06 and 1 at 3.07 Å) [BiSe₆ octahedron, angles 85 to 94°]", "Bi2": "6 Se (1 at 2.85, 2 at 2.86 and 3 at 3.06 Å) [BiSe₆ octahedron, angles 85 to 93°]", "Se1": "5 Bi (1 at 2.85 and 4 at 3.06 Å)", "Se2": "4 Bi (2 at 2.86, 1 at 3.06 and 1 at 3.07 Å)", "Se3": "3 Bi at 2.85 Å"}, "shortest_distances_of_other_pairs_Å": {"Bi–Bi": 3.91}, "lowest_mixture_of_other_formulas": [{"formula": "BiSe2", "space_group": "C2/m", "share_of_atoms": 0.514, "formation_energy_eV_per_atom": -0.35, "structure_is_from": "the Materials Project"}, {"formula": "Bi8Se9", "space_group": "R-3m", "share_of_atoms": 0.486, "formation_energy_eV_per_atom": -0.383, "structure_is_from": "the Materials Project"}], "energy_above_that_mixture_meV_per_atom": -59}, "measured": ["Measured on Bi2Se3 (tetradymite, R-3m): band gap 0.27 eV (298 K).", "Measured on Bi2Se3 (trigonal layered, R-3m): band gap 0.2 eV (optical measurement).", "Measured on Bi2Se3 (tetradymite type, R-3m): band gap 0.28 eV.", "Measured on Bi2Se3 (R-3m): cohesive energy 2.62 eV per atom (heats of formation).", "Measured on Bi2Se3 (hexagonal, R-3m): density 7.5 g/cm³ (298 K).", "Measured on Bi2Se3 (tetradymite, R-3m): density 7.51 g/cm³.", "Measured on Bi2Se3 (R-3m): density 7.7 g/cm³ (293 K).", "Measured on Bi2Se3 (R-3m): formation enthalpy -139.6 kJ/mol, or -0.2894 eV/atom (powder, 298 K, EMF of concentration cells).", "Measured on Bi2Se3 (R-3m): formation enthalpy -145.5 kJ/mol, or -0.3016 eV/atom (298.15 K).", "Measured on Bi2Se3 (R-3m): formation enthalpy -140.2 kJ/mol (298 K).", "Measured on Bi2Se3 (R-3m): volume 28.38 Å³/atom (diffraction)."], "structure": {"cell": {"a": 7.2, "b": 4.139, "c": 10.261, "beta": 88.39}, "sites": [["Bi", "2e", 0.0953, 0.25, 0.1455], ["Bi", "2e", 0.747, 0.25, 0.5175], ["Se", "2e", 0.0756, 0.25, 0.6666], ["Se", "2e", 0.4246, 0.25, 0.329], ["Se", "2e", 0.752, 0.25, 0.0148]], "relaxed_in": "r²SCAN+rVV10", "before_relaxation": {"source": "a calculated one from the Alexandria database", "space_group": "P2_1/m", "cell": {"a": 7.512, "b": 4.187, "c": 10.468, "beta": 90.71}, "sites": [["Bi", "2e", 0.0881, 0.25, 0.1499], ["Bi", "2e", 0.7502, 0.25, 0.5106], ["Se", "2e", 0.0698, 0.25, 0.6649], ["Se", "2e", 0.4079, 0.25, 0.3396], ["Se", "2e", 0.7631, 0.25, 0.0034]]}}, "notes_on_the_results": {"notes": ["Through its 6 Se, Bi1 shares edges with 7 Bi, and corners with 3 Bi (Bi–Se–Bi 179°). Through its 6 Se, Bi2 shares edges with 9 Bi, and corners with 3 Bi (Bi–Se–Bi 179°).", "The crystal lies 13 meV per atom above another structure of this formula, a measured one (COD 9011965) in space group R-3m. That structure has a formation energy of −0.439 eV per atom and 29.1 Å³ per atom, and is listed with 5 atoms in its primitive cell. On its own mesh of k-points, that structure's gap is 0.6 eV in r²SCAN+rVV10 (a full calculation, which looks between those k-points, may find it up to 1 eV narrower, or closed).", "No moments survive from a start with parallel spins.", "The band gap is indirect, from a point near k = (0.06, 0.05, −0.17) to a point near k = (0.2, 0, 0.41). At their nearest, the two edges' k-points lie 0.28 Å⁻¹ apart. The least direct gap lies at a point near k = (0.22, 0, 0.35). Here k is in the reciprocal axes of the conventional cell."]}, "run_times": {"relaxation_and_ground_state": ["The learned potential PET-MAD, first guess at the structure, which DFT may not use (10 atoms): 10 s on 4 vCPUs (AMD EPYC).", "r²SCAN+rVV10 single point, 2 runs (10 atoms): 8 s (24 k-points) and 19 s (36 k-points, spin-polarised) on 4 vCPUs (AMD EPYC).", "r²SCAN+rVV10 single point (10 atoms, 126 k-points): 8 s on 16 vCPUs (AMD EPYC).", "r²SCAN+rVV10 relaxation (10 atoms, 36 k-points, 7 steps): 12 s on 16 vCPUs (AMD EPYC).", "r²SCAN+rVV10 single point with band energies, 3 runs (10 atoms, 36 k-points): from 7 s (bands at 40 k-points) to 10 s (bands at 86 k-points) on 16 vCPUs (AMD EPYC), summing to 25 s.", "r²SCAN+rVV10 single point with band energies (10 atoms, 36 k-points, bands at 15 k-points): 13 s on 4 vCPUs (AMD EPYC).", "r²SCAN+rVV10+SOC single point with band energies, 2 runs (10 atoms, 24 k-points): 16 s (bands at 15 k-points) and 16 s (with a search for the band edges over many further k-points) on 16 vCPUs (AMD EPYC).", "Together these used 24 vCPU-minutes."]}}